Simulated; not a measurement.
{"formula": "CaIrN", "space_group": "P4_2/mmc", "property": "orbital make-up of the electronic states", "method": {"name": "r²SCAN, with Löwdin's projections of the states", "program": "our DFT code", "known_error": "In our tests on 61 crystals, our DFT code and VASP agreed within 0.05 eV on a centre and 1 point on a share nine times in ten, but another choice of orbitals often changes a share by 10 to 60% of itself, and typically moves a centre by 0.1 eV, or by 0.3 for an early metal's d and 0.7 for a metal's p."}, "notes": ["Our DFT code projects the states on free atoms' orbitals, made orthogonal by Löwdin's method, and our own script averages over energy, so counts and shares are approximate.", "A shell's centre is the mean energy of the middle 80% of its filled states, over all its element's atoms, and its marks are the means around their 10% and 90% points. Its count includes its share of the bonds, so a formally empty shell has one too.", "What a shell has below the lowest energy that is counted, as in the 2s bands of N, O and F, is left out, so its count can be short.", "Energies are from the Fermi level, and states are counted down to −12 eV. A shell may have gaps between its marks, so its centre is a mean and needn't be a level. Weight in a distant band can pull a mark far out, and the centre too.", "Densities of states are of both spins, and are converged to about 5%, except beside narrow peaks and in dips. Those at the Fermi level are averaged over about 0.1 eV, so beside a steep edge they take in its tail.", "The rest of the states lies in shells that aren't named, such as most elements' outer s, or in no orbital, as between the atoms. Most metals' empty p shells aren't projected on, so their neighbours' counts and shares take in part of that weight.", "The empty d shell of Ca is projected on for the shares, and not for the counts.", "The d shell of Ca is wide enough to take in part of the neighbours' states, so its weight at the Fermi level can be too high.", "These states are calculated without spin–orbit coupling, which would split Ir 5d."], "values": {"filled_shells": {"Ir 5d": {"electrons_per_atom": 7.7, "centre_eV": -2.66, "lower_mark_eV": -6.1, "upper_mark_eV": -0.8}, "N 2p": {"electrons_per_atom": 4.3, "centre_eV": -5.16, "lower_mark_eV": -7.6, "upper_mark_eV": -2.2}}, "states_at_the_fermi_level_per_eV_per_atom": 0.29, "mean_states_per_eV_per_atom_in_ranges_from_the_fermi_level": {"−1.5 to 0 eV": 0.5, "−0.3 to 0 eV": 0.35, "0 to 0.3 eV": 0.27, "0 to 1.5 eV": 0.25}, "shares_at_the_fermi_level_percent": {"Ir 5d": 56, "N 2p": 22, "Ca 3d": 12, "the rest": 9}, "states_at_the_fermi_level_per_eV_per_atom_of_its_element": {"Ca 3d": 0.11, "Ir 5d": 0.49, "N 2p": 0.2}}, "structure": {"cell": {"a": 3.714, "c": 7.203}, "sites": [["Ca", "2e", 0, 0, 0.25], ["Ir", "2b", 0.5, 0.5, 0], ["N", "2c", 0, 0.5, 0]], "relaxed_in": "r²SCAN", "starting_structure": "a calculated one from the Alexandria database"}, "ground_state": {"method": "r²SCAN", "program": "our DFT code", "energy_above_hull_meV_per_atom": 0, "magnetic_order": "none"}, "notes_on_the_results": {"notes": ["Within 1.5 eV of the Fermi level the density of states, per eV and atom and averaged over about 0.1 eV, is highest (0.84) at the lower end of that range. Within 1.5 eV of the Fermi level it is lowest (0.20) at +1.30 eV."]}, "run_times": {"this_property": ["Our DFT code, r²SCAN single point with density of states, 2 runs (6 atoms, 500 k-points, 2,916-point k-mesh for the density of states): 18 to 23 s each on 4 vCPUs (AMD EPYC).", "Of these, the runs added for the analysis of the shells (methods run: r²SCAN) used 92 vCPU-seconds.", "Of these, the runs added for the analysis of the Fermi level (methods run: r²SCAN) used 72 vCPU-seconds.", "A calculation may also rest on runs that weren't added for it."]}}